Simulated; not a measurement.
{"material": "amorphous SiO₂/largely crystalline HfO₂ with an oxide layer of 50% Dy and 50% Y", "family": "dipole layers between amorphous silica and largely crystalline hafnia", "design": {"dopant": "Dy", "codopant": "Y", "share": 50}, "added_cations_1e14_per_cm2": {"Dy": 3.63, "Y": 3.63}, "method": "Learned potentials made this structure. NEP89 quenched the two films, and PET-MAD relaxed them, and then, with every mass set to 25 u, melted the middle of the stack at 5000 K, held it at 3200 K for 4.5 ps, cooled it to 1400 K in 9 ps and then to 100 K, and relaxed it. r²SCAN in our DFT code at 500 eV (PAW, Γ point, dipole correction) then relaxed it for up to 12 steps, towards 0.12 eV/Å. Atoms tagged 0 stayed where the potentials put them, and those tagged 2 moved as one body. The undoped stacks' and crystalline oxides' values were calculated beforehand in our DFT code, with the same PAW files. A threshold shift is the vacuum step of a blank, which is the same stack with a layer of HfO₂, less this stack's. The learned potential is poor for open 4f shells, so it melted Y in place of Dy, and only the DFT relaxation tells the two apart. There Dy is trivalent, with its 4f electrons held in the core, so their levels are left out of the gap.", "check_against_measurements": "This method missed its check: for six elements, differences between mean shifts were 0.32 V off, where 0.25 was allowed and predicting no change gives 0.44. That supports a large change's direction, and not its size. The other quantities are unchecked. Measured with Dy alone, in other stacks: about −0.25 V from a 1 nm cap, of which an unknown share reached the interface (Van Elshocht et al., Journal of Vacuum Science and Technology B 27, 209, 2009). Measured with Y alone, in other stacks: −0.14 V for 0.1 nm of its oxide, and −0.22 V for 0.7 nm (Zheng et al., IEEE Transactions on Electron Devices, 2022).", "limits": "There is no silicon channel, gate metal or fixed charge, and the layer was put at the interface by hand. The potentials have no explicit long-range electrostatics. PET-MAD's energies favour large dipoles more than r²SCAN's do, so it probably exaggerates differences between layers. The slab's free faces can set its gap. The melt's height is fixed by an assumed volume for each oxide, which the added thickness mostly repeats.", "note": "This is one small glass. Its step scatters from glass to glass by 0.6 to 1.2 V, depending on the layer, so only the mean of many is a prediction. A state's shares are as our DFT code divides it among the atoms, and another division would give other shares.", "caution": "Some of these results are doubtful; see the notes after them.", "zero_of_the_shifts": "The blank only adds HfO₂ to HfO₂, which should shift nothing, yet its vacuum step lies 0.26 ± 0.05 V from that of the stack with no layer, for an unknown cause. So the zero of these shifts is unsure by about that much, and those from the blank were mostly more negative than the measured ones.", "threshold_shift_of_all_cells_V": {"mean": -0.301, "standard_error": 0.07, "cells": 128, "mean_from_the_stack_with_no_layer": -0.036}, "r2SCAN": {"vacuum_step_hafnia_less_silica_eV": -1.169, "slab_gap_eV": 4.377, "highest_filled_state_shares": {"O": 0.95, "Si": 0.0, "Hf": 0.05, "Dy": 0.0, "Y": 0.0}, "lowest_empty_state_shares": {"O": 0.48, "Si": 0.01, "Hf": 0.44, "Dy": 0.03, "Y": 0.04}, "threshold_shift_V": -0.521, "largest_force_left_eV_per_angstrom": 0.076, "dopants": {"Dy": {"effective_coordination_number": 5.05, "oxygen_bond_angstrom": 2.255, "share_of_its_oxygens_on_Si": 0.65, "share_of_its_oxygens_on_Hf": 0.41}, "Y": {"effective_coordination_number": 4.88, "oxygen_bond_angstrom": 2.249, "share_of_its_oxygens_on_Si": 0.75, "share_of_its_oxygens_on_Hf": 0.31}}, "Si_O_Si_bridges": 39, "oxygens_on_one_Si": 18, "O_O_bonds": 0}, "structure_from_the_learned_potentials": {"cell_angstrom": [10.5, 10.5, 29.0], "elements": "O O O O O O O O O Si O O Si Si O Si Si Si O O O O O O O Si O O O O O Si O O O O O O O O O O Si Si Si O Si O O O Si O O O Si Si O O Si Si Si O Si O Si Si O O Si O Si Si O Hf O O O O O O O Hf Hf O O O Hf Hf O Hf O O O Hf Hf O Hf O O O Hf O O O O O O Hf O O O O Hf O O Hf O Hf Hf O O O O Hf O Hf O O O O O Hf O Hf Hf O Hf Hf O Hf O Hf O O O Dy O O O O O O O Y O Dy Dy O O Y Dy Y O Y", "tags": "10010001001010111010110111011000110111100011001000000010111011111011000022212112122111212112221111111212121121222111112212211211122222122122212211111111111111111111", "positions_angstrom": [[2.219, 2.131, 10.215], [7.977, 2.748, 6.742], [0.426, 9.484, 7.324], [8.111, 0.079, 15.991], [2.584, 2.646, 5.614], [4.185, 0.449, 6.075], [9.515, 9.741, 5.137], [1.653, 5.708, 9.774], [2.039, 4.202, 7.641], [7.746, 1.691, 7.937], [8.195, 0.651, 11.725], [6.371, 1.012, 7.48], [3.236, 1.737, 9.026], [0.568, 9.525, 5.698], [1.017, 2.588, 12.456], [5.107, 4.393, 9.255], [1.078, 6.498, 11.038], [9.56, 9.828, 8.112], [6.357, 10.086, 10.263], [1.297, 8.131, 5.2], [8.378, 6.048, 10.083], [4.0, 0.434, 9.58], [8.597, 4.931, 5.5], [10.287, 5.835, 11.682], [7.434, 1.986, 9.53], [9.868, 6.054, 15.21], [0.085, 3.268, 6.112], [7.774, 6.333, 12.626], [5.143, 4.718, 10.828], [8.351, 9.051, 7.356], [9.152, 0.88, 7.942], [5.559, 10.349, 6.733], [8.779, 4.975, 14.933], [8.414, 3.97, 12.006], [2.138, 6.81, 7.376], [1.032, 0.112, 11.584], [1.028, 8.072, 10.735], [5.817, 1.787, 11.693], [2.262, 6.319, 12.179], [9.245, 4.48, 8.084], [2.243, 1.184, 7.767], [7.773, 6.522, 7.451], [8.697, 5.511, 11.594], [2.118, 6.395, 13.835], [9.147, 3.828, 6.576], [1.614, 5.299, 5.318], [4.879, 1.607, 13.031], [8.038, 7.598, 5.115], [1.598, 0.23, 5.365], [6.657, 4.666, 8.711], [1.607, 3.85, 6.122], [4.051, 5.562, 8.634], [10.165, 6.702, 6.48], [6.602, 9.758, 5.594], [6.949, 1.023, 10.788], [1.216, 6.734, 6.041], [9.928, 2.056, 16.574], [5.448, 7.57, 13.043], [4.953, 9.628, 9.533], [2.69, 1.112, 6.197], [1.951, 1.55, 11.708], [2.334, 7.944, 14.275], [0.073, 9.351, 11.088], [4.372, 8.342, 10.244], [9.059, 1.313, 15.434], [8.066, 5.465, 8.632], [4.361, 2.955, 8.825], [9.736, 9.572, 9.709], [8.619, 6.443, 6.079], [5.19, 9.317, 7.965], [2.451, 5.576, 8.389], [8.099, 9.102, 5.745], [5.6, 4.017, 22.068], [4.13, 7.517, 23.455], [2.834, 2.27, 23.83], [7.602, 6.996, 17.554], [5.276, 9.267, 23.881], [6.891, 5.677, 20.21], [9.289, 7.618, 14.83], [8.129, 4.019, 21.878], [4.085, 6.377, 16.974], [6.716, 5.767, 22.359], [1.466, 2.27, 22.355], [1.65, 2.325, 20.135], [10.017, 3.856, 18.937], [10.352, 6.138, 16.74], [1.467, 9.269, 22.353], [0.539, 5.765, 18.571], [0.028, 2.267, 23.882], [2.902, 0.497, 19.812], [5.512, 7.337, 18.907], [2.835, 9.272, 23.828], [2.833, 5.773, 23.829], [4.13, 0.517, 23.458], [8.281, 4.253, 19.789], [7.246, 2.333, 20.158], [2.97, 3.894, 19.709], [4.222, 9.061, 16.545], [1.44, 9.568, 20.235], [4.22, 2.114, 19.753], [8.464, 8.548, 16.519], [2.88, 7.519, 21.871], [4.143, 9.671, 19.244], [5.275, 5.766, 23.881], [1.613, 7.688, 18.311], [8.084, 5.77, 23.834], [9.848, 0.817, 19.106], [5.755, 2.494, 18.507], [0.35, 4.02, 22.069], [6.7, 0.702, 18.18], [0.351, 7.519, 22.068], [0.028, 9.269, 23.881], [9.381, 7.518, 23.461], [8.906, 8.97, 18.629], [7.144, 4.007, 18.124], [5.922, 5.716, 17.714], [9.345, 6.197, 19.574], [0.47, 9.463, 18.464], [4.129, 4.016, 23.459], [8.13, 0.519, 21.876], [6.968, 9.287, 20.293], [8.086, 2.271, 23.836], [8.131, 7.518, 21.876], [0.517, 2.266, 18.198], [1.815, 5.515, 20.133], [6.717, 2.269, 22.361], [1.747, 0.547, 18.044], [5.88, 5.152, 15.679], [4.62, 4.335, 18.565], [2.88, 0.519, 21.872], [5.602, 0.519, 22.068], [9.382, 0.517, 23.459], [0.351, 0.519, 22.064], [1.465, 5.77, 22.355], [3.737, 8.055, 18.196], [5.276, 2.268, 23.885], [6.718, 9.268, 22.358], [7.987, 0.401, 19.673], [5.604, 7.518, 22.067], [9.38, 4.018, 23.462], [8.085, 9.271, 23.833], [7.616, 7.507, 19.614], [2.877, 4.019, 21.874], [0.027, 5.769, 23.883], [3.331, 1.287, 12.539], [4.439, 6.643, 11.418], [3.388, 5.569, 14.334], [10.447, 9.239, 16.478], [5.39, 0.387, 13.965], [0.694, 5.837, 14.284], [4.988, 3.022, 13.89], [8.155, 2.32, 14.508], [10.098, 0.684, 14.33], [0.469, 9.201, 14.337], [1.881, 3.91, 17.932], [4.644, 7.458, 15.062], [5.746, 0.144, 16.07], [9.737, 8.908, 12.418], [4.929, 2.154, 16.715], [7.092, 4.246, 13.94], [7.46, 8.404, 13.176], [4.067, 3.964, 15.697], [6.755, 8.515, 15.323], [9.469, 2.107, 12.629]]}, "structure_after_r2SCAN": {"cell_angstrom": [10.5, 10.5, 29.0], "elements": "O O O O O O O O O Si O O Si Si O Si Si Si O O O O O O O Si O O O O O Si O O O O O O O O O O Si Si Si O Si O O O Si O O O Si Si O O Si Si Si O Si O Si Si O O Si O Si Si O Hf O O O O O O O Hf Hf O O O Hf Hf O Hf O O O Hf Hf O Hf O O O Hf O O O O O O Hf O O O O Hf O O Hf O Hf Hf O O O O Hf O Hf O O O O O Hf O Hf Hf O Hf Hf O Hf O Hf O O O Dy O O O O O O O Y O Dy Dy O O Y Dy Y O Y", "tags": "10010001001010111010110111011000110111100011001000000010111011111011000022212112122111212112221111111212121121222111112212211211122222122122212211111111111111111111", "positions_angstrom": [[2.243, 2.322, 10.118], [7.977, 2.748, 6.742], [0.426, 9.484, 7.324], [8.297, 0.594, 16.026], [2.584, 2.646, 5.614], [4.185, 0.449, 6.075], [9.515, 9.741, 5.137], [1.619, 5.723, 9.753], [2.039, 4.202, 7.641], [7.746, 1.691, 7.937], [7.958, 0.595, 11.878], [6.371, 1.012, 7.48], [3.252, 1.787, 8.991], [0.568, 9.525, 5.698], [0.822, 2.752, 12.218], [5.107, 4.423, 9.264], [1.163, 6.663, 10.959], [9.56, 9.828, 8.112], [6.24, 10.122, 10.285], [1.297, 8.131, 5.2], [8.431, 6.157, 10.017], [3.924, 0.444, 9.575], [8.597, 4.931, 5.5], [10.346, 6.122, 11.674], [7.472, 1.942, 9.565], [10.03, 6.526, 15.109], [0.085, 3.268, 6.112], [7.84, 6.657, 12.538], [5.155, 4.794, 10.822], [8.351, 9.051, 7.356], [9.152, 0.88, 7.942], [5.559, 10.349, 6.733], [8.97, 5.408, 14.867], [8.44, 4.25, 11.988], [2.138, 6.81, 7.376], [1.198, 0.254, 11.472], [1.149, 8.214, 10.544], [5.738, 1.98, 11.601], [2.366, 6.57, 12.081], [9.245, 4.48, 8.084], [2.243, 1.184, 7.767], [7.773, 6.522, 7.451], [8.764, 5.775, 11.563], [2.3, 6.82, 13.717], [9.147, 3.828, 6.576], [1.614, 5.299, 5.318], [4.834, 2.033, 12.986], [8.038, 7.598, 5.115], [1.598, 0.23, 5.365], [6.657, 4.666, 8.711], [1.607, 3.85, 6.122], [4.051, 5.562, 8.634], [10.165, 6.702, 6.48], [6.602, 9.758, 5.594], [6.817, 1.051, 10.809], [1.216, 6.734, 6.041], [10.193, 2.566, 16.323], [5.628, 8.008, 12.9], [4.868, 9.626, 9.522], [2.69, 1.112, 6.197], [1.923, 1.796, 11.61], [2.522, 8.389, 14.059], [0.243, 9.489, 10.985], [4.287, 8.323, 10.2], [9.216, 1.755, 15.325], [8.066, 5.465, 8.632], [4.42, 2.959, 8.799], [9.749, 9.662, 9.712], [8.619, 6.443, 6.079], [5.19, 9.317, 7.965], [2.451, 5.576, 8.389], [8.099, 9.102, 5.745], [5.817, 4.63, 21.887], [4.348, 8.131, 23.275], [3.052, 2.884, 23.65], [7.796, 7.562, 17.419], [5.494, 9.88, 23.7], [7.099, 6.274, 20.03], [9.451, 8.06, 14.688], [8.347, 4.632, 21.697], [4.258, 6.97, 16.833], [6.934, 6.38, 22.178], [1.683, 2.884, 22.175], [1.838, 2.932, 19.943], [10.24, 4.468, 18.731], [10.484, 6.726, 16.637], [1.684, 9.882, 22.172], [0.721, 6.41, 18.443], [0.245, 2.88, 23.701], [3.094, 1.106, 19.626], [5.711, 7.952, 18.748], [3.053, 9.885, 23.647], [3.051, 6.386, 23.649], [4.347, 1.13, 23.277], [8.502, 4.856, 19.608], [7.468, 2.946, 19.998], [3.17, 4.472, 19.523], [4.412, 9.627, 16.408], [1.637, 10.183, 20.049], [4.42, 2.724, 19.615], [8.668, 9.055, 16.354], [3.097, 8.132, 21.69], [4.34, 10.302, 19.047], [5.492, 6.38, 23.7], [1.794, 8.29, 18.167], [8.302, 6.383, 23.654], [10.044, 1.437, 18.887], [5.966, 3.092, 18.372], [0.567, 4.633, 21.888], [6.867, 1.303, 18.074], [0.568, 8.133, 21.887], [0.246, 9.882, 23.7], [9.598, 8.132, 23.28], [9.127, 9.546, 18.48], [7.351, 4.602, 17.97], [6.113, 6.306, 17.569], [9.553, 6.799, 19.447], [0.662, 10.075, 18.27], [4.346, 4.63, 23.278], [8.348, 1.132, 21.696], [7.177, 9.898, 20.12], [8.304, 2.884, 23.655], [8.349, 8.131, 21.696], [0.732, 2.87, 17.975], [2.041, 6.103, 19.943], [6.935, 2.882, 22.18], [1.951, 1.154, 17.852], [6.026, 5.666, 15.591], [4.81, 4.919, 18.374], [3.097, 1.132, 21.691], [5.819, 1.132, 21.888], [9.6, 1.131, 23.279], [0.569, 1.132, 21.884], [1.682, 6.384, 22.174], [3.935, 8.643, 18.057], [5.494, 2.881, 23.705], [6.935, 9.882, 22.177], [8.201, 1.006, 19.501], [5.821, 8.131, 21.887], [9.597, 4.631, 23.282], [8.303, 9.884, 23.653], [7.815, 8.119, 19.461], [3.095, 4.632, 21.694], [0.244, 6.382, 23.702], [3.262, 1.726, 12.534], [4.61, 6.75, 11.511], [3.643, 6.08, 14.174], [10.66, 9.743, 16.3], [5.3, 0.834, 13.958], [0.91, 6.268, 14.265], [5.026, 3.471, 13.779], [8.215, 2.696, 14.434], [10.101, 1.026, 14.15], [0.663, 9.635, 14.164], [2.172, 4.426, 17.68], [4.81, 8.054, 14.894], [5.932, 0.692, 15.979], [9.937, 9.118, 12.334], [5.138, 2.737, 16.593], [7.227, 4.654, 13.97], [7.629, 8.842, 12.985], [4.152, 4.517, 15.71], [6.962, 9.07, 15.147], [9.298, 2.281, 12.429]]}, "notes_on_the_results": {"known_limit": "Where our DFT code holds a lanthanide's 4f shell in the core, it uses pslibrary's PAW files with an added f projector. That projector was set by agreement with VASP, so a repeat in VASP isn't wholly independent. "}, "run_times": ["melt and quench of 2 cells with the learned potential PET-MAD, 64 runs (164 atoms): 2,441 to 5,552 s each on 4 vCPUs (AMD EPYC, Intel Xeon).", "r²SCAN relaxation in our DFT code, 128 runs (164 atoms): 108 to 2,228 s each on 16 vCPUs (AMD EPYC, Intel Xeon).", "HSE06 single point in our DFT code, 4 runs (164 atoms): 458 to 1,429 s each on 16 vCPUs (AMD EPYC, Intel Xeon)."]}